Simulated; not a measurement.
{"formula": "CaGeBr4", "space_group": "C2/m", "property": "relaxed structure and formation energy", "method": {"name": "r²SCAN+rVV10", "program": "dft", "known_error": "On layered crystals in our tests, it missed measured formation enthalpies by 0.08 eV per atom and volumes by 1.9% on average. Its competing phases and elements may have used any of our builds. Put on one zero, their energies agreed within 0.13 meV per atom in nine of ten, but about one magnetic run in fifty ended in another state."}, "notes": ["A learned potential took the relaxation's first steps, and DFT finished it. No distortion of lower symmetry was looked for, except any that an order of spins or orbitals brings, so the crystal may be unstable against one.", "The hull is built from a list of measured and predicted phases of these elements, in the same method. Most of those were relaxed by a learned potential and then loosely by DFT, which in a few left the potential's cell as it was.", "A label such as Br1 counts that element's sites, in the structure's order.", "The formation energy is relative to fcc Ca, diamond Ge and solid Br₂.", "The gap of a halide in r²SCAN+rVV10 is typically 25 to 35% too narrow, by our tests."], "structure": {"cell": {"a": 14.442, "b": 4.105, "c": 7.143, "beta": 119.76}, "sites": [["Ca", "2a", 0, 0, 0], ["Ge", "2d", 0, 0.5, 0.5], ["Br", "4i", 0.1259, 0, 0.4657], ["Br", "4i", 0.3742, 0, 0.0482]], "relaxed_in": "r²SCAN+rVV10", "before_relaxation": {"source": "a calculated one from the Open Quantum Materials Database", "space_group": "C2/m", "cell": {"a": 15.506, "b": 4.189, "c": 7.246, "beta": 117.44}, "sites": [["Ca", "2a", 0, 0, 0], ["Ge", "2d", 0, 0.5, 0.5], ["Br", "4i", 0.1144, 0, 0.4518], ["Br", "4i", 0.3847, 0, 0.0587]]}}, "values": {"formation_energy_eV_per_atom": -1.421, "energy_above_hull_meV_per_atom": 10, "cohesive_energy_eV_per_atom": 3.45, "band_gap_eV": 2.85, "gap_is_direct": false, "least_direct_gap_eV": 3.03, "density_g_per_cm3": 3.91, "volume_Å3_per_atom": 30.63, "magnetic_order": "none", "dimensions_of_bonding": 2, "is_polar": false, "nearest_neighbours_Å": {"Ge–Br": 2.81, "Ca–Br": 2.87}, "neighbours": {"Ca": "6 Br (4 at 2.87 and 2 at 2.89 Å) [CaBr₆ octahedron, angles 86 to 94°]", "Ge": "6 Br (2 at 2.81 and 4 at 2.83 Å) [GeBr₆ octahedron]", "Br1": "2 Ge at 2.83 Å and 1 Ca at 2.89 Å", "Br2": "1 Ge at 2.81 Å and 2 Ca at 2.87 Å"}, "lowest_mixture_of_other_formulas": [{"formula": "GeBr2", "space_group": "P2_1/c", "share_of_atoms": 0.5, "formation_energy_eV_per_atom": -0.563, "structure_is_from": "the Materials Project"}, {"formula": "CaBr2", "space_group": "R-3m", "share_of_atoms": 0.5, "formation_energy_eV_per_atom": -2.298, "structure_is_from": "Alexandria"}], "energy_above_that_mixture_meV_per_atom": 10}, "notes_on_the_results": {"notes": ["Through its 6 Br, Ca shares edges with 2 Ca and 4 Ge. Through its 6 Br, Ge shares edges with 4 Ca and 2 Ge.", "The strongest bonds, judged by their lengths, form layers, and the shortest contact between those is Br–Br at 3.89 Å.", "The CaBr₂ in the mixture lies 7 meV per atom below a measured form, which is in space group Pnnm (COD 4031227).", "Another structure of this formula, one from OQMD in space group C2, lies 2 meV per atom below the crystal, which counts as a tie, and has nearly the same volume.", "No moments survive from a start with parallel spins.", "The band gap is indirect, from a point near k = (0, 0.31, 0) to the zone-boundary point k = (1, 0, 0). The least direct gap lies at the zone-boundary point k = (1, 0, −0.5). Here k is in the reciprocal axes of the conventional cell."]}, "run_times": {"relaxation_and_ground_state": ["The learned potential PET-MAD, first guess at the structure, which DFT may not use (6 atoms): 15 s on 4 vCPUs (AMD EPYC).", "r²SCAN+rVV10 single point (6 atoms, 48 k-points, spin-polarised): 15 s on 4 vCPUs (Intel Xeon).", "r²SCAN+rVV10 relaxation, 2 runs (6 atoms, 48 k-points): 11 s (2 steps) and 16 s (7 steps) on 4 vCPUs (Intel Xeon).", "r²SCAN+rVV10 relaxation (6 atoms, 225 k-points, 2 steps): 5 s on 16 vCPUs (AMD EPYC).", "r²SCAN+rVV10 single point with band energies, 2 runs (6 atoms, 48 k-points): 8 s (bands at 18 k-points) and 12 s (bands at 106 k-points) on 4 vCPUs (Intel Xeon).", "Together these used 6.5 vCPU-minutes."]}}